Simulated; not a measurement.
{"formula": "Ca3As2P", "space_group": "P-62m", "property": "band gap under pressure", "method": {"name": "r²SCAN+rVV10, from cells of slightly less and more volume with the shape and atoms relaxed, at 0 K", "program": "dft", "known_error": "In our tests of r²SCAN on nine mostly stiff crystals without moments, the gap's dE/d ln V was on average 1.0 eV from the measured one and its dE/dP 7 meV per GPa, though a soft crystal's error per GPa can be many times that."}, "caution": "Some of these results are doubtful; see the notes after them.", "values": {"gap_slope_with_pressure_meV_per_GPa": -5.7, "gap_slope_with_log_volume_eV": 0.31, "least_direct_gap_slope_with_log_volume_eV": null, "hydrostatic_bulk_modulus_GPa": 54.1}, "structure": {"cell": {"a": 7.751, "c": 5.824}, "sites": [["Ca", "3f", 0.3063, 0, 0], ["Ca", "3g", 0.6519, 0, 0.5], ["As", "4h", "1/3", "2/3", 0.2181], ["P", "2e", 0, 0, 0.3051]], "relaxed_in": "r²SCAN+rVV10", "starting_structure": "a calculated one, made by putting other elements into a structure from the Materials Project or the Crystallography Open Database and relaxing it with the learned potential PET-OMat"}, "ground_state": {"method": "r²SCAN+rVV10", "program": "dft", "energy_above_hull_meV_per_atom": 0, "band_gap_eV": 0.13, "magnetic_order": "none"}, "notes_on_the_results": {"notes": ["With 1% less and more volume (steps of 0.01 in ln V), and the shape and atoms relaxed, the pressure changes by +0.55 and −0.53 GPa, which is a bulk modulus of 54.1 GPa. Each 1% of volume changes a by 0.33% and c by 0.34%.", "The r²SCAN+rVV10 gap changes by −3 meV when squeezed and by +3 meV when stretched, so dE/d ln V is 0.31 eV and dE/dP is −5.7 meV per GPa.", "The least direct gap changes by +6 meV when squeezed and by −11 meV when stretched. Those make no single slope. The squeezed side alone gives a dE/d ln V of −0.59 eV and the stretched side −1.13, and neither counts as a result.", "A slope of under 1 eV in the volume is within the method's error, so even its sign is unsure.", "The remaining notes are on the crystal's structure and ground state.", "In r²SCAN+rVV10, a gap as narrow as this crystal's is often half the real one, or less."]}, "run_times": {"this_property": ["r²SCAN+rVV10 relaxation in a fixed cell, 5 runs (12 atoms, 175 k-points): from 10 s (1 step) to 20 s (4 steps) on 16 vCPUs (AMD EPYC), summing to 76 s.", "r²SCAN+rVV10 single point with band energies, 3 runs (12 atoms, 96 k-points, bands at 65 k-points): 13 to 14 s each on 16 vCPUs (AMD EPYC), summing to 40 s.", "Together these used 31 vCPU-minutes."]}}